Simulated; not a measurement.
{"material": "amorphous Si₀.₈Zr₀.₂O₂ on monolayer MoS₂", "family": "amorphous insulators on monolayer channels", "design": {"channel": "MoS2", "host": "Si", "guest": "Zr", "share": 0.2, "nitrogen": 0}, "what": "one periodic stack of amorphous Si₀.₈Zr₀.₂O₂ and monolayer MoS₂, with two interfaces", "formula": "Mo12Zr8H8O84S24Si32", "method": "A stack is periodic, with one perfect trigonal prismatic sheet of 12 formula units between the two faces of a film of the insulator. The film was melted and quenched alone by the learned potential PET-MAD, with every mass set to 25 u, and four hydrogens on each face, which extra anions balance (two H₂O in an oxide). Restraints kept it within 21 Å, the anions apart, and each hydrogen on an anion near its face. That potential, with D3's dispersion, laid the sheet on the film and set the stack's height. Then r²SCAN+rVV10 relaxed its atoms for up to about eight steps at Γ, and r²SCAN at one other k-point lined up the sheet and the film's middle by the potentials at their atoms. The insulator's edges are medians over 6 cells of the glass alone, which PET-MAD quenched and r²SCAN relaxed. They are from PBE0 with 1/ε∞ of exact exchange, in one snapshot of PET-MAD's zero-point and 300 K vibrations. The sheet is cut from the 2H crystal, as r²SCAN+rVV10 relaxes that. Its edges are the free sheet's in HSE06, each moved as spin–orbit coupling moves r²SCAN's. The code is our DFT code, but for the crystal, the spin–orbit shifts and the glass's ε∞, which are VASP's.", "check_against_measurements": {"summary": "This method failed its check, against 20 barriers for holes by photoemission on MoS₂ and WS₂ of one or more layers. A change of insulator was 1.31 eV off (root mean square), where 0.5 was allowed and predicting no change gives 1.28. The values were 1.0 eV off, and the worst, one each of TiO₂ and ZnO, 2.5 eV. Three changes of channel on silica were 0.95 eV off, against 0.57. Six conduction edges by internal photoemission were from 0.4 eV too low to 1.4 eV too high. These figures are from before hydrogen was tethered to the anions in the melt. The channel's gap, which the barrier for electrons subtracts, is unchecked, as are the density, the permittivity and the bonds.", "properties": {}}, "caveats": ["The barriers rest on the dipoles of the film's faces, which the potential and the assumed amount of hydrogen set, and the standard errors leave that out. The potential feels no long-range field, and nothing keeps a film unpolarised. So a stack's barriers are for the film's middle, between faces whose own can differ by 2 eV. An insulator that is grown on a sheet may meet it quite differently, and its screening of the sheet's gap isn't included.", "A stack has a gap if r²SCAN gives it over 0.3 eV at its one k-point. The others are averaged in, and the mean is unsound if they are the majority.", "By our own rule, a cell is partly crystallised if its cations' strongest Bragg peak is over half a perfect crystal's. Glassy ones have 0.15 to 0.4 of it, and some lie between.", "The hybrid's gaps of these glasses can miss those of real films by about 2 eV either way. Silica's is 9.9 eV against a measured 8.9 (Afanas'ev and Stesmans, 2000).", "The quick quench leaves defects in some films, such as molecules of water, or silicon with under four anions."], "against_photoemission": "This very pair wasn't compared. In the check's SiO₂ on monolayer MoS₂, the insulator's conduction edge over the channel's valence edge is 1.41 eV above one group's measured value. In the check's SiO₂ on multilayer MoS₂, the insulator's conduction edge over the channel's valence edge is 0.97 eV above one group's measured value. This design may miss by another amount.", "this_stack": {"electron_barrier_ev": 3.234, "hole_barrier_ev": 3.658, "r2scan_gap_at_one_k_point_ev": 2.123}, "mean_of_all_stacks": {"electron_barrier_ev": 2.997, "hole_barrier_ev": 3.896, "percent_with_a_gap": 100.0}, "partly_crystallised": false, "strongest_bragg_peak_of_the_cations": 0.228, "closest_pair_across_without_hydrogen": {"atoms": "S–O", "angstrom": 3.04}, "hydrogens_on_no_anion": 0, "oxygens_with_two_or_more_hydrogens": 0, "silicons_with_under_four_anions": 0, "quench_ps": 13.8, "structure_from_learned_potential": {"lattice_angstrom": [[11.0, 0.0, 0.0], [-5.5, 9.526, 0.0], [0.0, 0.0, 27.281]], "sites_fractional": [["Mo", 0.1579, 0.6543, 0.0609], ["S", 0.8244, 0.3205, 0.0049], ["S", 0.8245, 0.3214, 0.1185], ["Mo", 0.3244, 0.9879, 0.0609], ["S", 0.9907, 0.6536, 0.0039], ["S", 0.9901, 0.6536, 0.1175], ["Mo", 0.1576, 0.1545, 0.061], ["S", 0.8253, 0.8219, 0.0037], ["S", 0.8245, 0.8208, 0.1179], ["Mo", 0.324, 0.4866, 0.0606], ["S", 0.9912, 0.1543, 0.0042], ["S", 0.9913, 0.1536, 0.1184], ["Mo", 0.4918, 0.8217, 0.0603], ["S", 0.1578, 0.4876, 0.0044], ["S", 0.1589, 0.4886, 0.118], ["Mo", 0.4909, 0.3213, 0.0612], ["S", 0.158, 0.9882, 0.0038], ["S", 0.158, 0.9884, 0.1177], ["Mo", 0.6595, 0.6544, 0.0604], ["S", 0.3241, 0.3205, 0.0039], ["S", 0.324, 0.3214, 0.118], ["Mo", 0.8252, 0.9876, 0.0611], ["S", 0.4916, 0.654, 0.0036], ["S", 0.4922, 0.6539, 0.1161], ["Mo", 0.6579, 0.1539, 0.0615], ["S", 0.3243, 0.8212, 0.0037], ["S", 0.3252, 0.8217, 0.1175], ["Mo", 0.8236, 0.4871, 0.0611], ["S", 0.4921, 0.1549, 0.0043], ["S", 0.4905, 0.1544, 0.1183], ["Mo", 0.9909, 0.821, 0.0608], ["S", 0.6574, 0.4868, 0.004], ["S", 0.6576, 0.4884, 0.118], ["Mo", 0.9916, 0.3204, 0.0615], ["S", 0.6595, 0.989, 0.0039], ["S", 0.6578, 0.9868, 0.118], ["Zr", 0.3106, 0.1911, 0.6764], ["O", 0.4112, 0.0284, 0.8868], ["Si", 0.2929, 0.1235, 0.3145], ["O", 0.1602, 0.7462, 0.7341], ["O", 0.0879, 0.2455, 0.7771], ["O", 0.2633, 0.9096, 0.5082], ["O", 0.3045, 0.0168, 0.7135], ["O", 0.5887, 0.5353, 0.579], ["O", 0.9337, 0.991, 0.8295], ["O", 0.0162, 0.3027, 0.6827], ["Zr", 0.8971, 0.689, 0.4609], ["Si", 0.5496, 0.1756, 0.8691], ["Si", 0.6147, 0.8718, 0.527], ["O", 0.1757, 0.0474, 0.3559], ["Si", 0.8034, 0.5515, 0.8419], ["O", 0.8619, 0.1932, 0.8317], ["Si", 0.2794, 0.1854, 0.5574], ["Si", 0.5371, 0.0902, 0.3565], ["Si", 0.2759, 0.6536, 0.604], ["Si", 0.4555, 0.5417, 0.6984], ["O", 0.2021, 0.6253, 0.3518], ["Si", 0.2667, 0.918, 0.8591], ["Si", 0.0822, 0.4628, 0.3624], ["O", 0.0826, 0.4406, 0.4219], ["O", 0.6206, 0.0462, 0.3158], ["O", 0.444, 0.282, 0.5438], ["O", 0.372, 0.5858, 0.588], ["O", 0.5563, 0.6593, 0.6582], ["Si", 0.027, 0.1943, 0.7201], ["O", 0.5578, 0.589, 0.2615], ["Si", 0.0, 0.8877, 0.8246], ["Si", 0.856, 0.3082, 0.868], ["Si", 0.8319, 0.145, 0.4878], ["Si", 0.5374, 0.6404, 0.5995], ["O", 0.7855, 0.9877, 0.2447], ["O", 0.5603, 0.355, 0.2328], ["O", 0.885, 0.9469, 0.3196], ["O", 0.2766, 0.1127, 0.6093], ["O", 0.7279, 0.4621, 0.4474], ["O", 0.7857, 0.5977, 0.2297], ["Si", 0.7308, 0.8867, 0.4282], ["O", 0.0413, 0.7997, 0.3023], ["O", 0.7006, 0.2267, 0.8952], ["Zr", 0.6682, 0.9043, 0.3053], ["Si", 0.0119, 0.398, 0.6383], ["O", 0.8815, 0.4566, 0.8447], ["Si", 0.1894, 0.3174, 0.2922], ["O", 0.6396, 0.807, 0.4766], ["Si", 0.6126, 0.4356, 0.7475], ["Si", 0.7976, 0.4137, 0.4922], ["O", 0.0929, 0.8777, 0.4362], ["O", 0.2067, 0.2791, 0.568], ["O", 0.3753, 0.3922, 0.6705], ["O", 0.7351, 0.5518, 0.8944], ["O", 0.7997, 0.2717, 0.4808], ["O", 0.7156, 0.4015, 0.5425], ["O", 0.2562, 0.6959, 0.4609], ["O", 0.2051, 0.4563, 0.5057], ["O", 0.9894, 0.9275, 0.2317], ["Si", 0.105, 0.886, 0.2524], ["Si", 0.1967, 0.898, 0.7525], ["O", 0.9827, 0.8259, 0.5172], ["O", 0.1342, 0.8003, 0.2104], ["Si", 0.9347, 0.1227, 0.8001], ["O", 0.5808, 0.1642, 0.8123], ["Zr", 0.3278, 0.7428, 0.7064], ["O", 0.0605, 0.1841, 0.2639], ["Zr", 0.7691, 0.4377, 0.3719], ["O", 0.1301, 0.9386, 0.8642], ["O", 0.9481, 0.5563, 0.4939], ["Si", 0.7161, 0.3444, 0.6669], ["Si", 0.6452, 0.503, 0.262], ["Zr", 0.3906, 0.7412, 0.3808], ["O", 0.432, 0.7187, 0.2205], ["O", 0.5944, 0.325, 0.627], ["O", 0.6847, 0.4706, 0.8006], ["O", 0.3456, 0.5799, 0.7224], ["O", 0.4439, 0.1426, 0.3263], ["O", 0.7308, 0.4617, 0.7064], ["O", 0.0654, 0.914, 0.7692], ["O", 0.6598, 0.1959, 0.6944], ["O", 0.2069, 0.6806, 0.5565], ["O", 0.118, 0.1355, 0.6939], ["O", 0.4361, 0.9433, 0.3855], ["Zr", 0.5161, 0.0948, 0.7457], ["Zr", 0.0006, 0.865, 0.3652], ["O", 0.4827, 0.9031, 0.7375], ["O", 0.46, 0.8513, 0.524], ["O", 0.6283, 0.8457, 0.3805], ["O", 0.7277, 0.0373, 0.5294], ["O", 0.631, 0.7908, 0.5731], ["O", 0.2749, 0.4655, 0.2616], ["O", 0.9283, 0.4249, 0.3453], ["Si", 0.224, 0.5307, 0.4538], ["O", 0.916, 0.6548, 0.3885], ["O", 0.0216, 0.3514, 0.583], ["O", 0.8366, 0.8287, 0.4186], ["O", 0.8062, 0.0553, 0.4375], ["O", 0.9017, 0.7189, 0.8299], ["O", 0.1948, 0.0934, 0.5098], ["Si", 0.5849, 0.3868, 0.5732], ["O", 0.8718, 0.077, 0.7435], ["O", 0.217, 0.7597, 0.8774], ["O", 0.3672, 0.7922, 0.6363], ["Si", 0.1338, 0.9327, 0.4933], ["O", 0.9819, 0.3477, 0.9069], ["O", 0.8673, 0.4009, 0.6416], ["O", 0.4619, 0.7202, 0.31], ["O", 0.5072, 0.2948, 0.8834], ["Si", 0.2959, 0.7852, 0.5123], ["O", 0.3625, 0.5735, 0.4211], ["O", 0.1514, 0.5544, 0.6435], ["O", 0.3086, 0.2773, 0.3052], ["O", 0.4809, 0.2749, 0.7371], ["O", 0.246, 0.0352, 0.2633], ["O", 0.6499, 0.2287, 0.3847], ["O", 0.1233, 0.3529, 0.3385], ["O", 0.3045, 0.9437, 0.8004], ["O", 0.9913, 0.2029, 0.505], ["O", 0.6769, 0.4803, 0.3181], ["Si", 0.4231, 0.6109, 0.2629], ["Si", 0.1062, 0.3227, 0.5403], ["Si", 0.938, 0.0193, 0.2633], ["O", 0.5557, 0.5437, 0.7416], ["H", 0.4497, 0.7017, 0.1871], ["H", 0.8269, 0.6982, 0.2291], ["H", 0.518, 0.2711, 0.2524], ["H", 0.1642, 0.7362, 0.2211], ["H", 0.6461, 0.4669, 0.9], ["H", 0.409, 0.2655, 0.8835], ["H", 0.0253, 0.4415, 0.9198], ["H", 0.2882, 0.7339, 0.8803]]}, "structure_after_r2scan": {"lattice_angstrom": [[11.0, 0.0, 0.0], [-5.5, 9.526, 0.0], [0.0, 0.0, 27.281]], "sites_fractional": [["Mo", 0.1369, 0.6304, 0.0634], ["S", 0.8028, 0.2959, 0.0068], ["S", 0.8029, 0.2968, 0.1212], ["Mo", 0.3034, 0.9634, 0.0632], ["S", 0.9695, 0.6292, 0.0058], ["S", 0.9689, 0.629, 0.1198], ["Mo", 0.1362, 0.13, 0.0631], ["S", 0.8033, 0.7968, 0.0059], ["S", 0.8034, 0.7961, 0.1206], ["Mo", 0.3029, 0.4628, 0.0635], ["S", 0.9692, 0.1301, 0.0061], ["S", 0.9698, 0.1296, 0.1208], ["Mo", 0.47, 0.7969, 0.0632], ["S", 0.1367, 0.4634, 0.0067], ["S", 0.1365, 0.4637, 0.1208], ["Mo", 0.4695, 0.2966, 0.0637], ["S", 0.1369, 0.9636, 0.0057], ["S", 0.1369, 0.964, 0.1199], ["Mo", 0.637, 0.6298, 0.0631], ["S", 0.3033, 0.2967, 0.0061], ["S", 0.3024, 0.2959, 0.1209], ["Mo", 0.8032, 0.9632, 0.0635], ["S", 0.4697, 0.6295, 0.0061], ["S", 0.4701, 0.6294, 0.1202], ["Mo", 0.6365, 0.13, 0.0638], ["S", 0.3035, 0.7968, 0.0059], ["S", 0.3038, 0.7971, 0.1205], ["Mo", 0.8023, 0.4625, 0.0633], ["S", 0.4708, 0.1308, 0.0065], ["S", 0.4692, 0.1297, 0.121], ["Mo", 0.97, 0.7967, 0.063], ["S", 0.6355, 0.462, 0.0062], ["S", 0.6362, 0.4635, 0.1206], ["Mo", 0.9695, 0.2964, 0.0637], ["S", 0.6368, 0.964, 0.0062], ["S", 0.6365, 0.963, 0.1208], ["Zr", 0.3172, 0.203, 0.6763], ["O", 0.4101, 0.0369, 0.8875], ["Si", 0.2954, 0.1238, 0.3111], ["O", 0.1637, 0.7572, 0.7325], ["O", 0.0885, 0.2528, 0.7786], ["O", 0.2599, 0.9126, 0.5083], ["O", 0.3096, 0.0292, 0.7147], ["O", 0.5915, 0.5411, 0.5769], ["O", 0.9324, 0.9962, 0.8291], ["O", 0.0229, 0.3136, 0.6841], ["Zr", 0.8998, 0.6967, 0.4587], ["Si", 0.5484, 0.1842, 0.8704], ["Si", 0.6151, 0.8809, 0.5233], ["O", 0.1753, 0.0537, 0.3521], ["Si", 0.8054, 0.5584, 0.8423], ["O", 0.8571, 0.1965, 0.8306], ["Si", 0.2856, 0.1914, 0.5576], ["Si", 0.5395, 0.0891, 0.3545], ["Si", 0.2812, 0.6628, 0.604], ["Si", 0.4673, 0.5559, 0.6957], ["O", 0.2206, 0.6384, 0.3519], ["Si", 0.2667, 0.9253, 0.8598], ["Si", 0.102, 0.4746, 0.3607], ["O", 0.0956, 0.4466, 0.4201], ["O", 0.6052, 0.0369, 0.3095], ["O", 0.4503, 0.2856, 0.5435], ["O", 0.3763, 0.5944, 0.5873], ["O", 0.5673, 0.6722, 0.655], ["Si", 0.0317, 0.2035, 0.7211], ["O", 0.5673, 0.5638, 0.2578], ["Si", 0.0008, 0.8946, 0.8243], ["Si", 0.8538, 0.3114, 0.8681], ["Si", 0.8411, 0.1551, 0.4872], ["Si", 0.5427, 0.6488, 0.5965], ["O", 0.7957, 0.0066, 0.2412], ["O", 0.5887, 0.3372, 0.2321], ["O", 0.8874, 0.9572, 0.3163], ["O", 0.2823, 0.1195, 0.6097], ["O", 0.736, 0.4672, 0.446], ["O", 0.8055, 0.5926, 0.229], ["Si", 0.7388, 0.9034, 0.4242], ["O", 0.032, 0.8019, 0.3012], ["O", 0.6995, 0.2312, 0.8956], ["Zr", 0.6656, 0.9048, 0.2969], ["Si", 0.0188, 0.4071, 0.6391], ["O", 0.8804, 0.4605, 0.8451], ["Si", 0.2039, 0.3291, 0.2874], ["O", 0.6355, 0.823, 0.4705], ["Si", 0.6196, 0.447, 0.7469], ["Si", 0.807, 0.4242, 0.4917], ["O", 0.0957, 0.8873, 0.4349], ["O", 0.216, 0.2878, 0.5684], ["O", 0.3862, 0.4047, 0.6687], ["O", 0.7407, 0.5628, 0.895], ["O", 0.8133, 0.2845, 0.48], ["O", 0.7225, 0.4107, 0.5415], ["O", 0.2571, 0.6999, 0.4614], ["O", 0.2096, 0.4622, 0.506], ["O", 0.9961, 0.941, 0.2303], ["Si", 0.1009, 0.8856, 0.2511], ["Si", 0.1998, 0.9076, 0.7527], ["O", 0.981, 0.8346, 0.5149], ["O", 0.1217, 0.7882, 0.2116], ["Si", 0.9341, 0.1284, 0.8001], ["O", 0.578, 0.1753, 0.8132], ["Zr", 0.332, 0.753, 0.706], ["O", 0.0677, 0.1984, 0.2612], ["Zr", 0.7849, 0.4387, 0.3715], ["O", 0.1305, 0.9467, 0.864], ["O", 0.9558, 0.5688, 0.4932], ["Si", 0.7222, 0.3529, 0.6671], ["Si", 0.6624, 0.4879, 0.2595], ["Zr", 0.4092, 0.7479, 0.3816], ["O", 0.5119, 0.7593, 0.2331], ["O", 0.6028, 0.3361, 0.6266], ["O", 0.6857, 0.4789, 0.801], ["O", 0.357, 0.5931, 0.72], ["O", 0.4442, 0.1436, 0.3268], ["O", 0.7391, 0.4706, 0.7068], ["O", 0.0683, 0.9235, 0.7692], ["O", 0.6629, 0.2039, 0.6946], ["O", 0.2088, 0.6867, 0.5569], ["O", 0.1261, 0.1482, 0.6952], ["O", 0.4443, 0.9478, 0.3868], ["Zr", 0.5195, 0.1054, 0.7464], ["Zr", 0.0003, 0.873, 0.3632], ["O", 0.4855, 0.914, 0.7374], ["O", 0.4602, 0.86, 0.5236], ["O", 0.6438, 0.8692, 0.3753], ["O", 0.7297, 0.0457, 0.5268], ["O", 0.6345, 0.7951, 0.5673], ["O", 0.2938, 0.4771, 0.256], ["O", 0.9471, 0.4344, 0.3436], ["Si", 0.2315, 0.5382, 0.4543], ["O", 0.9208, 0.662, 0.3872], ["O", 0.03, 0.3593, 0.584], ["O", 0.8381, 0.8363, 0.4168], ["O", 0.821, 0.0706, 0.4361], ["O", 0.9048, 0.7253, 0.8291], ["O", 0.199, 0.1007, 0.5099], ["Si", 0.5911, 0.394, 0.5724], ["O", 0.8756, 0.0839, 0.7429], ["O", 0.2181, 0.7682, 0.8787], ["O", 0.3738, 0.8024, 0.6358], ["Si", 0.1344, 0.9403, 0.4923], ["O", 0.9792, 0.3446, 0.9063], ["O", 0.8733, 0.4084, 0.6416], ["O", 0.4787, 0.6955, 0.316], ["O", 0.5095, 0.3045, 0.886], ["Si", 0.2954, 0.7902, 0.5122], ["O", 0.3748, 0.584, 0.424], ["O", 0.1577, 0.5641, 0.644], ["O", 0.3161, 0.2783, 0.2989], ["O", 0.4869, 0.2871, 0.7364], ["O", 0.2501, 0.0272, 0.2615], ["O", 0.6628, 0.2274, 0.3802], ["O", 0.1493, 0.3707, 0.3356], ["O", 0.3048, 0.9485, 0.801], ["O", 0.9975, 0.2079, 0.5067], ["O", 0.6937, 0.473, 0.3163], ["Si", 0.4502, 0.6084, 0.2646], ["Si", 0.1134, 0.3296, 0.5411], ["Si", 0.9449, 0.0336, 0.2612], ["O", 0.5679, 0.5585, 0.7389], ["H", 0.5294, 0.7639, 0.1976], ["H", 0.8134, 0.6788, 0.2171], ["H", 0.5499, 0.2545, 0.2523], ["H", 0.0422, 0.6932, 0.2116], ["H", 0.6532, 0.4786, 0.9028], ["H", 0.4126, 0.2772, 0.8909], ["H", 0.0243, 0.4349, 0.922], ["H", 0.2887, 0.7504, 0.8917]]}, "definitions": "The barrier for holes is the channel's valence edge less the insulator's, and that for electrons is the insulator's conduction edge less the channel's. By our own rule, the glass's valence edge passes over one filled level for every 20 anions, which in oxides usually puts it 0.2 to 0.7 eV under the highest, and with nitrogen can put it further. Its conduction edge passes over up to as many empty levels that are spread over fewer than ten atoms.", "run_times": ["r²SCAN and HSE06 on the channel in our DFT code, 2 runs (3 to 12 atoms): 8 to 30 s each on 16 vCPUs (AMD EPYC, Intel Xeon).", "melt, quench and vibrations of the glass with PET-MAD, 6 runs (105 atoms): 2,096 to 2,919 s each on 4 vCPUs (AMD EPYC).", "r²SCAN relaxation of the glass in our DFT code, 6 runs (105 atoms): 147 to 298 s each on 16 vCPUs (AMD EPYC, Intel Xeon).", "levels of the glass in our DFT code, once with HSE06 and twice with dielectric-dependent PBE0, 6 runs (105 atoms): 172 to 448 s each on 16 vCPUs (AMD EPYC, Intel Xeon).", "melt and quench of the film with PET-MAD, 16 runs (132 atoms): 1,744 to 2,681 s each on 4 vCPUs (AMD EPYC).", "relaxation of the sheet on the film with PET-MAD and D3, 16 runs (168 atoms): 246 to 754 s each on 4 vCPUs (AMD EPYC, Intel Xeon).", "r²SCAN+rVV10 relaxation of the stack in our DFT code, 16 runs (168 atoms): 66 to 124 s each on 16 vCPUs (AMD EPYC, Intel Xeon)."]}